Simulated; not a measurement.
{"step": "Si• + HF → Si–F + H", "site": "a dangling bond on Si, backed by two N and one O", "place": "3.5 Å into the amorphous Si₂N₂O from interface 1, Si(001) under Si₂N₂O", "stack": "Si₂N₂O on Si(001)", "series": ["a molecule that passivates one dangling bond and frees an H atom (at H178, a dangling bond on Si, backed by two N and one O) in a stack of Si₂N₂O on Si(001), by the molecule", "the step X• + HF → X–F + H (X is the site's own atom), at the dangling bonds in a stack of Si₂N₂O on Si(001)"], "model": "The clean cell has 244 atoms and is 11.5 × 11.5 Å in the plane. It repeats 18 Å of Si and 10 Å of amorphous Si₂N₂O, with no vacuum. In the plane the Si has r²SCAN's lattice constant (a = 5.444 Å). The film is one small, fully bonded network of about 2.9 g/cm³, which stands in for the glass. The channel's atoms with one, two and three bonds to O or N number 2, 6 and 1 at interface 1, and 2, 6 and 1 at interface 2. The cell is one of 48 networks that were annealed by switching bonds under a model of springs, with eight H atoms on chosen sorts of site. The learned potential PET-MAD relaxed the lowest, and r²SCAN chose among eight for a low energy, a clean gap, a small field in the channel and a usual density. The first choice broke bonds as it aged, and this is a later one. The cell was aged until 47 anneals and pushes with PET-MAD proposed nothing that r²SCAN put 0.01 eV lower. r²SCAN then relaxed its atoms and its period. A real interface has many local structures, and this is only one.", "method": "Plane-wave PAW DFT in our DFT code, with waves that fade out about a cutoff of 510 eV and end at 561, the one k-point (¼, ¼, ¼) and 0.01 eV of Gaussian smearing. A model of springs sketched routes for this step, with its possible partners and the sides from which they meet. A learned potential followed those, and proposed 2 routes. The meta-GGA r²SCAN took a single point at each one's top, and relaxed the ends of each, with all atoms free in a fixed lattice. It ran a climbing-image nudged elastic band of five inner images on 1 of them. The screened hybrid HSE06 then relaxed that route's ends and band again. The values in the double range-separated hybrid HISS and the long-range corrected hybrid LC-ωPBE are single points on HSE06's structures. The values in r²SCAN+rVV10 and the GGA RPBE are single points on r²SCAN's structures. The periodic images of each stage's fitted dipole are removed by this study's own model of layered dielectrics. Every functional's start, top and end were solved with a search for lower electronic states. This is one step at one site of one model, and another mechanism can be lower. The energies have no vibrations, tunnelling or temperature.", "known_errors": "Against 10 measured activation energies of H₂'s reaction with dangling bonds and of the H's loss, with zero-point terms, HSE06 was 0.35 eV off on average (16% of their size). That missed our marks, but beat predicting no change between like cases. The others' mean misses were: HISS 0.36 eV (17%), r²SCAN 0.39 eV (18%). At the Si and Ge of a channel, its barriers counted from H₂ in the gas were on average 0.33 eV too low (21%), and its energies to free an H atom 0.48 eV too high (18%). Some of the measured barriers count from H₂ dissolved in the oxide, which could move that first error by 0.1 eV (6%) either way. Those are all in Si, SiGe, SiC or SiO₂, and no other material's, passivant's or step's energy was checked. In 162 cases drawn at random, a wider search from another seed found a top over 0.1 eV lower in r²SCAN for 11, by up to 1.05 eV (65% of its barrier). In 124 cases, VASP's r²SCAN barrier on the same structures differed by 0.01 eV on average (0.9%). A site alone was relaxed once from the clean stack's structure, with no search for lower forms. ", "notes": ["In HSE06 and r²SCAN the H that is given off ends bonded to Si197, and not as a free atom.", "In HSE06 and r²SCAN the program warned that an end may lie above its minimum, which would make the barrier from it too low."], "conventions": "The reaction energy is the end's less the start's. Each is this route's own local minimum, with the reactants or the products side by side, and their lowest form can lie well under it. Atoms keep their numbers in the clean stack, but for added ones and the site's own H, which follow those, and z runs across the layers. Each near atom is given in one periodic image, so a bond may cross the cell's edge. An IAO charge is an atom's charge in our DFT code's intrinsic atomic orbitals.", "bonds_in_HSE06": {"broken": ["F245–H246"], "formed": ["Si177–F245", "Si197–H246"]}, "barrier_eV": {"HSE06": 0.98, "HISS": 1.07, "LC-ωPBE": 0.99, "r²SCAN": 0.9, "r²SCAN+rVV10": 0.91, "RPBE": 0.88}, "reverse_barrier_eV": {"HSE06": 1.52, "HISS": 1.58, "LC-ωPBE": 1.46, "r²SCAN": 1.54, "r²SCAN+rVV10": 1.51, "RPBE": 1.43}, "reaction_energy_eV": {"HSE06": -0.54, "HISS": -0.51, "LC-ωPBE": -0.47, "r²SCAN": -0.64, "r²SCAN+rVV10": -0.61, "RPBE": -0.55}, "eV over the neutral dangling bond alone and HF in the gas": {"start": {"HSE06": 0.11, "HISS": 0.06, "LC-ωPBE": 0.09, "r²SCAN": -0.1, "r²SCAN+rVV10": -0.29, "RPBE": 0.48}, "top": {"HSE06": 1.09, "HISS": 1.12, "LC-ωPBE": 1.08, "r²SCAN": 0.79, "r²SCAN+rVV10": 0.62, "RPBE": 1.36}, "end": {"HSE06": -0.43, "HISS": -0.45, "LC-ωPBE": -0.39, "r²SCAN": -0.75, "r²SCAN+rVV10": -0.9, "RPBE": -0.07}}, "eV over the neutral passivated site alone and a free H atom": {"start": {"HSE06": 0.76, "HISS": 0.85, "LC-ωPBE": 0.84, "r²SCAN": 0.64, "r²SCAN+rVV10": 0.54, "RPBE": 0.7}, "top": {"HSE06": 1.73, "HISS": 1.92, "LC-ωPBE": 1.83, "r²SCAN": 1.54, "r²SCAN+rVV10": 1.45, "RPBE": 1.58}, "end": {"HSE06": 0.22, "HISS": 0.35, "LC-ωPBE": 0.36, "r²SCAN": 0.0, "r²SCAN+rVV10": -0.06, "RPBE": 0.15}}, "reaction_energy_between_the_separated_parts_eV": {"HSE06": -0.65, "HISS": -0.8, "LC-ωPBE": -0.75, "r²SCAN": -0.74, "r²SCAN+rVV10": -0.83, "RPBE": -0.22}, "agreement_of_the_functionals": {"spread_of_the_barrier": "0.19 eV, or 19% of HSE06's barrier", "all_give_the_reaction_energy_one_sign": true}, "paths": {"HSE06": {"distance_along_it_angstrom": [0.0, 1.39, 2.7, 4.17, 5.58, 7.35, 8.75], "uncorrected_energy_eV": [0.0, -0.04, -0.03, 0.98, 0.05, -0.43, -0.54], "lengths_angstrom": {"Si177–F245": [2.79, 2.76, 2.54, 1.97, 1.61, 1.56, 1.56], "Si197–H246": [4.87, 5.49, 5.31, 4.34, 3.24, 2.71, 1.72], "F245–H246": [0.94, 0.94, 0.95, 1.23, 2.16, 2.64, 3.53]}}, "r²SCAN": {"distance_along_it_angstrom": [0.0, 1.41, 2.56, 3.98, 5.36, 6.93, 8.52], "uncorrected_energy_eV": [0.0, -0.03, -0.01, 0.9, -0.09, -0.43, -0.64], "lengths_angstrom": {"Si177–F245": [2.79, 2.73, 2.59, 2.01, 1.62, 1.57, 1.57], "Si197–H246": [4.9, 5.5, 5.28, 4.36, 3.29, 2.89, 1.68], "F245–H246": [0.95, 0.94, 0.95, 1.24, 2.18, 2.42, 3.53]}}}, "hydrogen's_vibrations_in_r²SCAN": {"moving_atoms_with_all_others_held": ["H246"], "harmonic_modes_per_cm": {"start": [597, 725, 3438], "top": ["718i", 489, 1548], "end": [518, 702, 1245]}, "zero_point_energy_to_add_eV": {"barrier": {"H": -0.169, "D": -0.119}, "reverse_barrier": {"H": -0.027, "D": -0.019}, "reaction_energy": {"H": -0.142, "D": -0.101}}}, "rates": {"about": "Estimates as (kT/h) exp(−barrier/kT), with any zero-point term above, and with no entropy or tunnelling. They are for atoms that already lie as at that end, so the supply of a reactant isn't in them. A barrier under 0.15 eV has none, nor has a path with no top between its ends, or an end that is held or that lies over a dip. The isotope ratio is from the harmonic partition functions of the modes above. An error of 0.1 eV is a factor of 18 at 125 °C, and of 6 at 400 °C.", "forward at 125 °C": {"log10_per_second": {"HSE06": 2.7, "HISS": 1.5, "LC-ωPBE": 2.5, "r²SCAN": 3.7, "r²SCAN+rVV10": 3.5, "RPBE": 3.9}, "spread_in_decades": 2.4, "rate_over_that_with_D_for_every_moving_H": 4.4}, "forward at 400 °C": {"log10_per_second": {"HSE06": 7.1, "HISS": 6.4, "LC-ωPBE": 7.0, "r²SCAN": 7.7, "r²SCAN+rVV10": 7.6, "RPBE": 7.8}, "spread_in_decades": 1.4, "rate_over_that_with_D_for_every_moving_H": 2.6}, "reverse at 125 °C": {"log10_per_second": {"HSE06": -6.0, "HISS": -6.7, "LC-ωPBE": -5.2, "r²SCAN": -6.2, "r²SCAN+rVV10": -5.9, "RPBE": -4.8}, "spread_in_decades": 1.9, "rate_over_that_with_D_for_every_moving_H": 1.4}, "reverse at 400 °C": {"log10_per_second": {"HSE06": 2.0, "HISS": 1.5, "LC-ωPBE": 2.4, "r²SCAN": 1.8, "r²SCAN+rVV10": 2.0, "RPBE": 2.6}, "spread_in_decades": 1.1, "rate_over_that_with_D_for_every_moving_H": 1.4}}, "electrons_in_HSE06": {"gap of Si, eV": 1.13, "start": {"iao_charges": {"F245": -0.49, "H246": 0.46, "Si177": 1.19}, "hirshfeld_spins": {"Si177": 0.63}, "localised orbitals over the valence edge of Si": [{"eV": -1.05, "spin": "up", "filling": 1.0, "largest_shares": {"Si177": 0.21, "N145": 0.05}}]}, "top": {"iao_charges": {"F245": -0.45, "H246": 0.21, "Si177": 1.42}, "hirshfeld_spins": {"F245": 0.3, "Si177": 0.28, "H246": 0.21, "N145": 0.09}, "localised orbitals over the valence edge of Si": [{"eV": 1.49, "spin": "down", "filling": 0.0, "largest_shares": {"H246": 0.33, "F245": 0.23, "Si177": 0.17, "N145": 0.08}}]}, "end": {"iao_charges": {"F245": -0.52, "H246": 0.0, "Si177": 1.71}, "hirshfeld_spins": {"H246": 0.34, "N148": 0.2, "Si197": 0.12, "N145": 0.06}, "localised orbitals over the valence edge of Si": [{"eV": 1.05, "spin": "down", "filling": 0.0, "largest_shares": {"H246": 0.43, "N148": 0.18}}]}}, "ends_in_HSE06": {"start": [{"atom": "F245", "bonds_angstrom": {"H246": 0.941}}, {"atom": "H246", "bonds_angstrom": {"F245": 0.941}}, {"atom": "Si177", "bonds_angstrom": {"O224": 1.666, "N145": 1.732, "N136": 1.754}, "bond_angles_degrees": [98.3, 107.1, 108.7]}], "end": [{"atom": "F245", "bonds_angstrom": {"Si177": 1.564}}, {"atom": "H246", "bonds_angstrom": {"Si197": 1.716}}, {"atom": "Si177", "bonds_angstrom": {"F245": 1.564, "O224": 1.615, "N145": 1.708, "N136": 1.717}, "bond_angles_degrees": [103.6, 109.2, 109.3, 109.3, 110.4, 114.4]}]}, "near_atoms_in_HSE06_angstrom": {"start": {"H246": [2.08, 0.43, -0.79], "F245": [1.51, 1.17, -0.95], "Si177": [0.57, -1.42, -0.52], "O230": [0.16, 1.33, 1.62], "O224": [2.22, -1.17, -0.43], "O231": [-1.52, 1.81, -1.43], "N136": [0.44, -1.64, -2.25], "N145": [0.24, -2.93, 0.26], "O220": [-2.08, -1.53, -1.4], "H168": [-1.75, -2.13, 1.18], "H174": [0.15, 2.04, -2.37], "Si184": [-1.15, -1.39, -2.73], "N163": [2.1, -0.33, 2.79], "N149": [2.74, 1.82, 1.73], "N173": [0.47, 2.53, -3.19], "Si196": [3.05, -2.6, -0.64], "Si197": [1.36, -3.97, 1.17], "Si182": [-0.29, -4.35, -0.65], "Si190": [1.06, -3.2, -2.75], "N148": [2.96, -3.25, 0.97], "N131": [1.46, 4.16, -1.33], "O239": [2.33, -3.48, -1.78], "Si118": [1.99, 1.96, -3.81], "N138": [3.27, 2.44, -2.67], "Si217": [1.99, -1.25, 4.22], "Si180": [3.07, 3.75, -1.54], "N127": [0.75, -4.66, 2.67], "N132": [2.01, -2.94, 4.09], "Si200": [0.48, -3.69, 4.13]}, "top, those over 0.1 Å from the start": {"H246": [0.0, 0.0, 0.0], "F245": [0.66, 0.57, -0.86], "Si177": [0.75, -1.38, -0.61], "O224": [2.35, -1.22, -0.48]}, "end, those over 0.1 Å from the start": {"H246": [1.53, -2.38, 2.03], "F245": [-0.1, -0.17, -0.19], "Si177": [0.67, -1.45, -0.64], "O230": [0.18, 1.49, 1.7], "N145": [0.21, -2.88, 0.17], "Si197": [1.3, -3.86, 1.21], "N138": [3.24, 2.38, -2.6]}}, "run_times": ["r²SCAN relaxation in our DFT code (244 atoms): 43 s on 16 vCPUs (AMD EPYC).", "r²SCAN single point with a search for lower states in our DFT code, 6 runs (243 to 245 atoms): 87 to 494 s each on 16 vCPUs (AMD EPYC, Intel Xeon).", "sketches of the reaction's routes from a model of springs: 4 s on 2 vCPUs (AMD EPYC).", "searches for saddles and their ends with a learned potential, and not DFT (245 atoms): 79 s on one shared H100.", "r²SCAN single point in our DFT code, 2 runs (245 atoms): 155 to 169 s each on 16 vCPUs (AMD EPYC 9755).", "r²SCAN relaxation of a reaction's end in our DFT code, 6 runs (243 to 245 atoms): 114 to 802 s each on 16 vCPUs (AMD EPYC, AMD EPYC 9755, Intel Xeon).", "r²SCAN elastic band in our DFT code (245 atoms): 4,964 s on 16 vCPUs (AMD EPYC 9755).", "HSE06 relaxation in our DFT code (244 atoms): 251 s on 16 vCPUs (AMD EPYC).", "HSE06 single point with a search for lower states in our DFT code (244 atoms): 364 s on 32 vCPUs (AMD EPYC).", "HSE06 relaxation of a reaction's end in our DFT code, 2 runs (245 atoms): 420 to 1,464 s each on 16 vCPUs (AMD EPYC 9R45, Intel Xeon).", "HSE06 elastic band in our DFT code (245 atoms): 8,899 s on 32 vCPUs (Intel Xeon).", "HSE06 single point with a search for lower states in our DFT code, 5 runs (243 to 245 atoms): 32 to 56 s each on one H100.", "HSE06 relaxation of a reaction's end in our DFT code, 2 runs (243 to 244 atoms): 15 to 20 s each on one H100.", "HISS single point with a search for lower states in our DFT code, 5 runs (243 to 245 atoms): 44 to 79 s each on one H100.", "HISS single point with a search for lower states in our DFT code (244 atoms): 365 s on 32 vCPUs (AMD EPYC).", "RPBE single point with a search for lower states in our DFT code, 6 runs (243 to 245 atoms): 56 to 204 s each on 16 vCPUs (AMD EPYC, Intel Xeon).", "r²SCAN+rVV10 single point with a search for lower states in our DFT code, 6 runs (243 to 245 atoms): 101 to 586 s each on 16 vCPUs (AMD EPYC, Intel Xeon).", "LC-ωPBE single point with a search for lower states in our DFT code, 5 runs (243 to 245 atoms): 60 to 71 s each on one H100.", "LC-ωPBE single point with a search for lower states in our DFT code (244 atoms): 57 s on one H200.", "r²SCAN displacements of hydrogen in our DFT code, 3 runs (245 atoms): 291 to 736 s each on 16 vCPUs (AMD EPYC, Intel Xeon)."]}